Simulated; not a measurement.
{"formula": "Na4PbGe2Se6", "space_group": "C2", "property": "relaxed structure and formation energy", "method": {"name": "r²SCAN+rVV10", "program": "our DFT code"}, "notes": ["A learned potential took the relaxation's first steps, and DFT finished it. No distortion of lower symmetry was looked for, except any that an order of spins or orbitals brings, so the crystal may be unstable against one.", "The values with spin–orbit coupling rest on a further run, with no atom moved. All the others leave it out. In our tests on six compounds, our DFT code and VASP differed by 0.01 eV per atom on average in the coupling's effect on the formation energy.", "The hull is built from a list of measured and predicted phases of these elements, in the same method. Most of those were relaxed by a learned potential and then loosely by DFT, which in a few left the potential's cell as it was.", "Without spin–orbit coupling, which lowers free atoms of Tl, Pb, Bi and Po, the cohesive energy is too high.", "A label such as Na1 counts that element's sites, in the structure's order.", "The formation energy is relative to bcc Na, fcc Pb, diamond Ge and trigonal Se.", "Our list of phases has no other structure of this formula, so none was compared.", "With spin–orbit coupling a gap in r²SCAN+rVV10 is usually too narrow, so it needn't be nearer the real one than the gap without."], "caution": "Some of these results are doubtful; see the notes after them.", "values": {"formation_energy_eV_per_atom": -0.925, "energy_above_hull_meV_per_atom": 0, "cohesive_energy_eV_per_atom": 3.38, "band_gap_eV": 1.78, "gap_is_direct": false, "least_direct_gap_eV": 1.8, "density_g_per_cm3": 4.63, "volume_Å3_per_atom": 25.32, "magnetic_order": "none", "formation_energy_with_spin_orbit_eV_per_atom": -0.907, "band_gap_with_spin_orbit_eV": 1.67, "least_direct_gap_with_spin_orbit_eV": 1.71, "dimensions_of_bonding": 3, "is_polar": true, "nearest_neighbours_Å": {"Ge–Se": 2.36, "Na–Se": 2.97, "Pb–Se": 3.09}, "neighbours": {"Na1, Na2 and Na3": "6 Se at 2.97 to 3.10 Å [NaSe₆ octahedron, angles 81 to 99°]", "Na4": "6 Se (4 at 3.06 and 2 at 3.07 Å) [NaSe₆ octahedron, angles 85 to 98°]", "Pb": "6 Se (4 at 3.09 and 2 at 3.11 Å) [PbSe₆ octahedron, angles 86 to 97°]", "Ge": "3 Se at 2.36 Å and 1 Ge at 2.42 Å [GeSe₃, with angles of 111 and 112°]", "Se1, Se2 and Se3": "1 Ge at 2.36 Å, 4 Na at 2.97 to 3.10 Å and 1 Pb at 3.09 to 3.11 Å"}, "shortest_distances_of_other_pairs_Å": {"Na–Ge": 3.51, "Na–Na": 3.94}, "lowest_mixture_of_other_formulas": [{"formula": "Na4Ge2Se5", "space_group": "P-1", "share_of_atoms": 0.846, "formation_energy_eV_per_atom": -0.953, "structure_is_from": "the Materials Project"}, {"formula": "PbSe", "space_group": "Fm-3m", "share_of_atoms": 0.154, "formation_energy_eV_per_atom": -0.669, "structure_is_from": "the Materials Project"}], "energy_above_that_mixture_meV_per_atom": -16}, "structure": {"cell": {"a": 7.087, "b": 12.241, "c": 7.946, "beta": 107.24}, "sites": [["Na", "2a", 0, 0, 0], ["Na", "2a", 0, 0.3218, 0], ["Na", "2a", 0, 0.6523, 0], ["Na", "2b", 0, 0.4906, 0.5], ["Pb", "2b", 0, 0.1593, 0.5], ["Ge", "4c", 0.0517, 0.8251, 0.6593], ["Se", "4c", 0.234, 0.8268, 0.2469], ["Se", "4c", 0.2386, 0.6642, 0.7503], ["Se", "4c", 0.2457, 0.983, 0.7525]], "relaxed_in": "r²SCAN+rVV10", "before_relaxation": {"source": "a guess, made by putting other elements into another crystal's structure, and relaxing or resizing it with learned potentials", "space_group": "C2", "cell": {"a": 7.134, "b": 12.336, "c": 8.01, "beta": 107.35}, "sites": [["Na", "2a", 0, 0, 0], ["Na", "2a", 0, 0.3237, 0], ["Na", "2a", 0, 0.6518, 0], ["Na", "2b", 0, 0.491, 0.5], ["Pb", "2b", 0, 0.1612, 0.5], ["Ge", "4c", 0.0519, 0.8254, 0.6586], ["Se", "4c", 0.2315, 0.8265, 0.2463], ["Se", "4c", 0.2398, 0.6659, 0.7511], ["Se", "4c", 0.2436, 0.9833, 0.752]]}}, "notes_on_the_results": {"notes": ["Through their 6 Se, Na1 to Na3 each share edges with 8 Na, 2 Pb and 2 Ge, and corners with 2 Na (Na–Se–Na 174 to 175°), 2 Pb and 2 Ge. Through its 6 Se, Na4 shares edges with 6 Na and 3 Pb, and corners with 6 Na (Na–Se–Na 174 to 175°) and 6 Ge. Through its 6 Se, Pb shares edges with 9 Na, and corners with 6 Na and 6 Ge. Through its 3 Se, Ge shares edges with 3 Na, and corners with 6 Na and 3 Pb.", "The relaxed crystal is itself among the listed phases, one built by analogy with a form of Na₄PbSi₂Se₆.", "No moments survive from a start with parallel spins.", "The band gap is indirect, from a point near k = (0.11, 0.2, 0.44) to the zone-boundary point k = (0, 0, 0.5). At their nearest, the two edges' k-points lie 0.14 Å⁻¹ apart. The least direct gap lies at the zone-boundary point k = (0, 0, 0.5). Here k is in the reciprocal axes of the conventional cell.", "Spin–orbit coupling narrows the gap in r²SCAN+rVV10 little, if at all. In our tests on such compounds of Pb, Bi or Po, that gap was typically 20 to 30% narrower than HSE06's, which may itself be too wide."], "on_the_method": {"known_error": "On compounds with a large volume per atom in our tests, it missed measured formation enthalpies by 0.06 eV per atom and volumes by 1.7% on average. Its competing phases and elements may have used any of our builds. Put on one zero, their energies agreed within 0.13 meV per atom in nine of ten, but about one magnetic run in fifty ended in another state."}}, "run_times": {"relaxation_and_ground_state": ["The learned potential PET-MAD, first guess at the structure, which DFT may not use (13 atoms): 13 s on 4 vCPUs (AMD EPYC).", "Our DFT code, r²SCAN+rVV10 single point, 2 runs (13 atoms): 9 s (3×3×3 k-mesh) and 25 s (30 k-points, spin-polarised) on 4 vCPUs (Intel Xeon).", "Our DFT code, r²SCAN+rVV10 single point (13 atoms, 135 k-points): 21 s on 16 vCPUs (Intel Xeon).", "Our DFT code, r²SCAN+rVV10 relaxation (13 atoms, 30 k-points, 6 steps): 12 s on 16 vCPUs (AMD EPYC).", "Our DFT code, r²SCAN+rVV10 single point with band energies, 2 runs (13 atoms, 30 k-points): 18 s (bands at 33 k-points) and 19 s (bands at 78 k-points) on 16 vCPUs (Intel Xeon).", "Our DFT code, r²SCAN+rVV10+SOC single point with band energies, 2 runs (13 atoms, 3×3×3 k-mesh): 12 s (bands at 13 k-points) and 25 s (with a search for the band edges over many further k-points) on 16 vCPUs.", "Together these used 32 vCPU-minutes."]}}